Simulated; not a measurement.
{"material": "amorphous Zr₆₀Hf₃₂La₈ oxide", "family": "amorphous high-κ oxides", "design": {"base": "Zr", "second": "Hf", "second_percent": 32, "third": "La", "third_percent": 8, "fourth": null, "fourth_percent": 0, "nitrogen": 0}, "nominal_atomic_percent": {"Hf": 10.81, "La": 2.7, "O": 66.22, "Zr": 20.27}, "method": "One cell of this glass, which learned potentials quenched from the melt and DFT then relaxed. One cell's values scatter about the glass's. Springs kept the hot anions from pairing. So fast a quench leaves more disorder than a real glass has, and the composition may really crystallise or unmix. VASP then calculated the cells in r²SCAN+rVV10 at one k-point, without spin. A cell counts as relaxed if no force is over 0.15 eV/Å. A learned potential proposes how the ions follow a strain or a field, and directions in which it slides are pinned. That can leave one cell's modulus a fifth too high. The moduli are Voigt's averages, an upper bound. Neighbours are counted within 1.32 times the cation's usual distance to its three nearest anions, and their means are over the cations. The mean bond length averages each kind of bond's median. The formation energy is from the elements' crystals and molecules, whose runs had their own cutoff and k-meshes, with no correction. The electrons' responses are plain r²SCAN's. The spectrum is of independent electrons on a finer mesh, with the empty bands raised by HSE06's shift. Tauc's line is fitted where α is 30,000 to 200,000 per cm, and no gap is given where it ends well below the cells' lowest transitions. The index is at 633 nm, from ε∞ in a finite field, with that spectrum's dispersion.", "check_against_measurements": {"summary": "Against measurements on dense films and bulk glasses of oxides and oxynitrides, this method's mean error, and its root-mean-square error in a change, were: density 1% low and 5% (45 cases); Young's modulus 18% low and 21% (29 cases); index 1% high and 3% (34 cases); dielectric constant κ 3% low and 37% (76 cases); Tauc gap 13% low and 23% (31 cases, and 1 with no value). Over amorphous materials of all sorts, they were 1% high and 2% for 50 bond lengths, and 1% high and 13% for 53 coordination numbers. No formation energy or thermal conductivity was compared.", "properties": {"density": {"bar": "met", "least_change_taken_as_resolved": "12%"}, "Young's modulus": {"bar": "missed, with an error in a change of 21% (23% among films), against a bar of 11% and 64% for predicting no change", "least_change_taken_as_resolved": "26%"}, "refractive index": {"bar": "missed, with an error in a change of 4.1% among films, against a bar of 3.5% and 19% for predicting no change", "least_change_taken_as_resolved": "7%"}, "dielectric constant κ": {"bar": "missed, with an error in a change of 37% (45% among films), against a bar of 15% and 90% for predicting no change", "least_change_taken_as_resolved": "57%"}, "Tauc gap": {"bar": "missed, with an error in a change of 23%, against a bar of 9% and 39% for predicting no change", "least_change_taken_as_resolved": "26%"}, "mean bond length": {"bar": "missed, with an error in a change of 2.7% among films, against a bar of 2% and 22% for predicting no change", "least_change_taken_as_resolved": "4%"}, "mean coordination number": {"bar": "missed, with an error in a change of 13% (15% among films), against a bar of 10% and 69% for predicting no change", "least_change_taken_as_resolved": "17%"}}}, "known_limit": "In the comparison with measurements, five of nine films with much La or Zr had a calculated κ of 1.6 to 1.8 times the measured one, though two of LaLuO₃ had a third too little. So a rise in κ that comes from adding either may not be real.", "atoms_in_the_cell": {"Hf": 10, "La": 4, "O": 66, "Zr": 20}, "density_g_per_cm3": 6.909, "youngs_modulus_gpa": 147.768, "mean_coordination": 6.706, "mean_bond_length_angstrom": 2.184, "formation_energy_ev_per_atom": -3.708, "bulk_modulus_gpa": 137.982, "shear_modulus_gpa": 55.909, "failures": [], "structure_from_the_learned_potential": {"cubic_cell_side_angstrom": 10.835, "positions_angstrom": {"Hf": [[6.8, 0.255, 10.693], [4.081, 9.702, 2.106], [5.319, 10.482, 7.855], [0.221, 9.302, 7.042], [2.83, 1.297, 10.472], [3.262, 6.509, 1.827], [0.041, 2.714, 0.188], [10.464, 9.648, 10.156], [2.207, 4.673, 9.535], [4.955, 3.017, 2.026]], "La": [[7.366, 3.818, 6.218], [8.43, 9.332, 2.644], [10.14, 6.222, 0.999], [3.405, 8.216, 9.615]], "O": [[5.001, 10.034, 3.956], [8.633, 5.223, 2.737], [3.169, 7.002, 5.827], [3.935, 0.882, 8.76], [9.931, 7.681, 9.887], [9.255, 3.908, 0.636], [0.789, 4.589, 0.112], [3.073, 5.966, 8.12], [9.068, 4.297, 7.848], [8.816, 6.178, 5.994], [7.092, 0.568, 8.591], [2.954, 10.345, 0.491], [3.858, 0.29, 6.0], [0.31, 7.277, 7.287], [7.521, 7.693, 3.918], [0.424, 4.634, 2.917], [3.387, 4.345, 2.009], [2.773, 4.756, 4.774], [1.783, 2.196, 1.379], [10.45, 10.373, 3.67], [1.213, 9.326, 8.884], [3.062, 6.086, 10.692], [9.203, 9.163, 6.118], [0.755, 6.774, 4.784], [3.865, 3.609, 8.993], [5.446, 7.688, 5.22], [0.934, 1.897, 3.945], [9.821, 1.707, 2.06], [6.497, 4.929, 4.403], [4.051, 2.154, 3.732], [7.617, 7.4, 1.182], [5.839, 1.686, 6.456], [1.688, 9.373, 5.523], [0.016, 9.388, 1.379], [8.295, 5.747, 9.827], [3.11, 8.212, 3.369], [6.542, 2.111, 3.033], [4.684, 4.131, 6.511], [7.9, 0.474, 4.678], [8.34, 9.823, 10.806], [6.19, 6.061, 6.848], [6.617, 9.749, 6.479], [2.099, 2.369, 6.581], [1.39, 7.13, 1.872], [0.229, 0.569, 6.201], [1.521, 2.605, 9.396], [9.787, 2.48, 9.3], [5.977, 10.346, 1.525], [4.827, 6.208, 3.078], [7.981, 7.735, 8.066], [0.513, 0.631, 10.77], [4.524, 1.86, 0.523], [9.091, 1.976, 6.57], [6.477, 3.788, 8.595], [5.626, 6.789, 9.621], [2.301, 10.579, 3.177], [0.71, 4.853, 8.164], [0.155, 4.304, 5.784], [7.466, 2.102, 0.259], [6.45, 4.335, 1.561], [4.113, 8.931, 7.498], [9.734, 10.335, 8.349], [4.3, 8.052, 1.034], [8.94, 3.224, 4.204], [9.955, 7.465, 3.116], [5.76, 9.494, 9.622]], "Zr": [[1.636, 5.812, 6.382], [4.702, 5.727, 5.118], [6.81, 6.175, 2.689], [8.114, 3.668, 9.715], [8.19, 3.187, 2.242], [0.716, 0.412, 2.049], [3.954, 2.425, 7.275], [9.483, 6.326, 8.104], [2.005, 3.589, 3.336], [7.315, 7.778, 10.019], [7.347, 7.737, 5.998], [9.74, 1.39, 4.576], [10.818, 2.979, 7.522], [10.0, 5.518, 4.321], [5.691, 0.954, 4.535], [0.922, 8.362, 3.456], [3.859, 8.847, 5.411], [1.991, 0.636, 5.185], [5.119, 5.298, 8.385], [8.311, 0.047, 7.008]]}}, "structure_relaxed_by_dft": {"cubic_cell_side_angstrom": 10.786, "positions_angstrom": {"Hf": [[6.703, 0.292, 10.66], [4.072, 9.633, 2.108], [5.281, 10.424, 7.822], [0.226, 9.287, 7.025], [2.792, 1.245, 10.415], [3.227, 6.464, 1.819], [0.035, 2.704, 0.196], [10.387, 9.633, 10.118], [2.197, 4.645, 9.49], [4.932, 2.978, 1.99]], "La": [[7.329, 3.802, 6.189], [8.381, 9.333, 2.604], [10.079, 6.213, 0.979], [3.378, 8.198, 9.599]], "O": [[4.962, 9.97, 3.95], [8.574, 5.218, 2.704], [3.148, 6.952, 5.8], [3.9, 0.863, 8.721], [9.894, 7.67, 9.824], [9.211, 3.904, 0.63], [0.795, 4.562, 0.123], [3.059, 5.917, 8.067], [9.022, 4.269, 7.817], [8.796, 6.157, 5.966], [7.041, 0.56, 8.577], [2.94, 10.236, 0.486], [3.878, 0.29, 5.995], [0.323, 7.263, 7.251], [7.468, 7.698, 3.874], [0.422, 4.612, 2.886], [3.371, 4.301, 1.944], [2.764, 4.724, 4.726], [1.809, 2.172, 1.37], [10.428, 10.326, 3.687], [1.208, 9.327, 8.853], [3.038, 6.073, 10.633], [9.166, 9.144, 6.094], [0.754, 6.727, 4.755], [3.858, 3.583, 8.974], [5.423, 7.639, 5.189], [0.931, 1.877, 3.907], [9.782, 1.696, 2.041], [6.494, 4.943, 4.377], [4.01, 2.129, 3.702], [7.595, 7.386, 1.158], [5.866, 1.668, 6.434], [1.684, 9.359, 5.518], [10.748, 9.356, 1.385], [8.254, 5.742, 9.773], [3.087, 8.151, 3.356], [6.506, 2.117, 3.029], [4.691, 4.109, 6.471], [7.869, 0.465, 4.617], [8.281, 9.828, 10.755], [6.184, 6.048, 6.837], [6.568, 9.715, 6.423], [2.125, 2.374, 6.545], [1.369, 7.137, 1.824], [0.251, 0.624, 6.207], [1.51, 2.579, 9.347], [9.735, 2.444, 9.274], [5.986, 10.28, 1.569], [4.782, 6.139, 3.065], [7.948, 7.732, 8.023], [0.555, 0.625, 10.722], [4.542, 1.746, 0.514], [9.032, 1.96, 6.54], [6.427, 3.751, 8.562], [5.6, 6.766, 9.596], [2.311, 10.523, 3.168], [0.69, 4.834, 8.134], [0.156, 4.239, 5.759], [7.424, 2.11, 0.286], [6.396, 4.323, 1.54], [4.096, 8.863, 7.475], [9.672, 10.309, 8.319], [4.34, 7.973, 1.066], [8.907, 3.227, 4.184], [9.894, 7.415, 3.11], [5.697, 9.458, 9.608]], "Zr": [[1.62, 5.769, 6.355], [4.676, 5.688, 5.088], [6.76, 6.177, 2.647], [8.071, 3.662, 9.666], [8.144, 3.184, 2.229], [0.724, 0.407, 2.055], [3.975, 2.416, 7.252], [9.452, 6.299, 8.063], [2.005, 3.555, 3.292], [7.271, 7.789, 9.966], [7.321, 7.708, 5.956], [9.706, 1.389, 4.568], [10.782, 2.927, 7.484], [9.937, 5.481, 4.286], [5.685, 0.929, 4.517], [0.901, 8.322, 3.44], [3.838, 8.788, 5.396], [2.017, 0.653, 5.165], [5.1, 5.291, 8.359], [8.251, 0.058, 6.983]]}}, "run_times": ["melt and quench on the learned potential PET-MAD-S 1.6 (with VASP's single points, to correct its pressure), 6 runs (98 to 100 atoms): 6,180 to 14,015 s each on 4 vCPUs (AMD EPYC).", "r²SCAN+rVV10 relaxation in VASP, 6 runs (98 to 100 atoms): 254 to 1,687 s each on 16 vCPUs (AMD EPYC, Intel Xeon).", "r²SCAN response to a field in VASP, 4 runs (98 to 100 atoms): 2,160 to 3,962 s each on 16 vCPUs (AMD EPYC, Intel Xeon).", "r²SCAN+rVV10 force constants in VASP, 4 runs (98 to 100 atoms): 517 to 996 s each on 16 vCPUs (AMD EPYC, Intel Xeon).", "r²SCAN+rVV10 elastic constants in VASP, 6 runs (98 to 100 atoms): 966 to 2,008 s each on 16 vCPUs (AMD EPYC, Intel Xeon).", "HSE06 levels in VASP, 4 runs (98 to 100 atoms): 365 to 554 s each on 16 vCPUs (AMD EPYC, Intel Xeon).", "r²SCAN optical spectrum in VASP, 4 runs (98 to 100 atoms): 694 to 1,266 s each on 16 vCPUs (AMD EPYC, Intel Xeon)."]}